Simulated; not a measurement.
{"formula": "CsKPbCl4", "space_group": "I4mm", "property": "refractive index and optical absorption", "method": {"name": "r²SCAN with spin–orbit coupling, by independent particles, with the shift that would give HSE06's gap without the coupling, and without excitons, local fields or phonons", "program": "dft", "known_error": "In our tests it missed 15 measured gaps of compounds of Tl, Pb or Bi by 0.4 eV on average, mostly too low, and eight refractive indices were 4% too high."}, "notes": ["Each transition is smeared by 0.1 eV, which limits how well an onset is placed.", "If this is a halide perovskite, its gap with the coupling is far too narrow: in our tests by 0.5 eV with germanium, and in static cubic cells by 1.1 to 2.1 with tin and 1.5 with lead.", "The remaining notes are on the crystal's structure and ground state.", "Without spin–orbit coupling, the gap in r²SCAN+rVV10 of a halide of Tl or Pb is typically about 10% too narrow.", "With spin–orbit coupling a gap in r²SCAN+rVV10 is usually too narrow, so it needn't be nearer the real one than the gap without."], "structure": {"cell": {"a": 5.559, "c": 16.591}, "sites": [["Cs", "2a", 0, 0, 0], ["K", "2a", 0, 0, 0.276], ["Pb", "2a", 0, 0, 0.6369], ["Cl", "2a", 0, 0, 0.4603], ["Cl", "2a", 0, 0, 0.8035], ["Cl", "4b", 0, 0.5, 0.1507]], "relaxed_in": "r²SCAN+rVV10", "starting_structure": "a calculated one from the Alexandria database"}, "values": {"refractive_index_at_long_wavelengths": 1.8, "electronic_permittivity": 3.23, "refractive_index_at_589_nm": 1.9, "refractive_index_at_589_nm_by_polarisation": {"across c": 1.94, "along c": 1.82}, "birefringence_at_long_wavelengths": 0.052, "birefringence_at_589_nm": 0.121, "abbe_number": null, "onset_of_direct_absorption_at_1_per_μm_eV": 2.55, "onset_above_band_gap_eV": 0.01, "onset_of_direct_absorption_at_10_per_μm_eV": 3.89, "direct_absorption_at_589_nm_per_μm": 0, "efficiency_of_an_ideal_solar_cell_0.5_μm_thick_by_direct_absorption_percent": 11.4}, "ground_state": {"method": "r²SCAN+rVV10", "program": "dft", "energy_above_hull_meV_per_atom": 83, "magnetic_order": "none"}, "notes_on_the_results": {"notes": ["Every transition is moved up by 0.38 eV, which without the coupling would make the least direct gap 3.46 eV, as in HSE06. The coupling narrows r²SCAN's least direct gap by 0.91 eV, to 2.17 eV, which the shift makes 2.55 eV. It narrows r²SCAN's band gap by 0.92 eV, and the same change turns the 3.46 eV in HSE06 into 2.54 eV.", "Some polarisation reaches 1 per μm at 2.55 eV, and at 3.22 eV all of them do, a spread of 0.67 eV. By axis, it is first reached at 2.55 eV across c and 3.22 eV along c.", "Up to 10 eV, the mean ε₂, smoothed by 0.1 eV, has peaks of 2.0 at 4.2 eV, 3.0 at 5.8 eV and 2.4 at 7.0 eV.", "The mean index rises by 0.1910 from 656 to 486 nm, for an Abbe number of 4.7, which doesn't count, since the crystal absorbs at or near those wavelengths.", "Sunlight (AM1.5G) offers 5.7 mA/cm² above the band gap of 2.54 eV, of which a film 500 nm thick on a mirror, with no reflection at its front, absorbs 5.5. With only the radiative loss of a perfect absorber with that gap, a film's efficiency would be 11.4%.", "Without the coupling, by the same functional and shift, absorption would reach 1 per μm at 3.46 eV, which is at its band gap of 3.46 eV; the spread between polarisations would be 1.04 eV; the index at 589 nm would be 1.82; the Abbe number would be 15.9; a film's efficiency would be 1.4%."]}, "run_times": {"this_property": ["r²SCAN single point, 2 runs (7 atoms): 10 s (32 k-points) and 13 s (147 k-points) on 4 vCPUs (Intel Xeon).", "r²SCAN single point with band energies, 4 runs (7 atoms, 32 k-points): from 10 s (bands at 6 k-points) to 22 s (bands at 51 k-points) on 4 vCPUs (Intel Xeon), summing to 56 s.", "HSE06 single point with band energies (7 atoms, 32 k-points, bands at 1 k-point): 15 s on 16 vCPUs (Intel Xeon).", "r²SCAN+SOC single point with band energies (7 atoms, 32 k-points, with a search for the band edges over many further k-points): 22 s on 16 vCPUs (Intel Xeon).", "r²SCAN+SOC single point with independent-particle optics (7 atoms, 75 k-points, 9,375-point k-mesh for the optics, 148 bands): 16 min on 16 vCPUs (Intel Xeon).", "r²SCAN single point with independent-particle optics (7 atoms, 75 k-points, 9,375-point k-mesh for the optics, 74 bands): 1.9 min on 16 vCPUs (Intel Xeon).", "r²SCAN single point with independent-particle optics (7 atoms, 75 k-points, 74 bands, k·p interpolation between the k-points): 34 s on 4 vCPUs (Intel Xeon).", "Together these used 4.9 vCPU-hours."]}}